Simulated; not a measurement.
{"formula": "CaRuO3", "space_group": "Pnma", "property": "electric field gradients and quadrupole couplings", "method": {"name": "r²SCAN", "program": "dft", "known_error": "In our tests on 74 crystals, none a known magnet or with a U, 83 quadrupole couplings lay typically 10% from the measured ones, but small ones can be far off, and in four salts with nearly degenerate d orbitals Fe's Mössbauer splittings were mostly 1.6 to 3 times too large."}, "notes": ["The gradients are for atoms at rest. Vzz is the tensor's principal value of largest size. A coupling is the size of eQVzz/h, for the isotope's tabulated quadrupole moment Q (Stone, IAEA, INDC(NDS)-0833, 2021). A site's number counts its element's sites in the structure's order.", "The gradients are those of the magnetic state, whose order, uneven filling of the orbitals or slight distortion can give a site a gradient or an asymmetry that the structure's symmetry forbids. Where it makes a site's atoms differ, the largest is given. An NQR line leaves out the hyperfine field of that order, which would split it.", "The remaining notes are on the crystal's structure and ground state.", "Without a U, r²SCAN can turn an insulating oxide or halide with moments into a metal.", "r²SCAN can give a metal moments that are too large, or that the real one lacks, and can choose the wrong order."], "caution": "Some of these results are doubtful; see the notes after them.", "values": {"sites": {"Ca": {"Vzz_1e21_V_per_m2": -2.03, "asymmetry": 0.02, "isotope": "43Ca", "quadrupole_coupling_size_MHz": 2.0, "highest_NQR_line_MHz": 0.428}, "Ru": {"Vzz_1e21_V_per_m2": -2.32, "asymmetry": 0.67, "isotope": "101Ru", "quadrupole_coupling_size_MHz": 25.8, "highest_NQR_line_MHz": 7.2}, "O1": {"Vzz_1e21_V_per_m2": 9.24, "asymmetry": 0.24, "Vzz_axis": "along b", "isotope": "17O", "quadrupole_coupling_size_MHz": 5.72, "highest_NQR_line_MHz": 1.7}, "O2": {"Vzz_1e21_V_per_m2": 9.21, "asymmetry": 0.06, "Vzz_axis": "at 16° to its shortest bond (to Ru)", "isotope": "17O", "quadrupole_coupling_size_MHz": 5.7, "highest_NQR_line_MHz": 1.71}}}, "structure": {"cell": {"a": 5.548, "b": 7.655, "c": 5.338}, "sites": [["Ca", "4c", 0.0599, 0.25, 0.4836], ["Ru", "4a", 0, 0, 0], ["O", "4c", 0.4735, 0.25, 0.5963], ["O", "8d", 0.2024, 0.5482, 0.6976]], "relaxed_in": "r²SCAN", "starting_structure": "a measured one from the Crystallography Open Database"}, "ground_state": {"method": "r²SCAN", "program": "dft", "energy_above_hull_meV_per_atom": 0, "magnetic_order": "ferromagnetic"}, "notes_on_the_results": {"notes": ["By Löwdin's projections, O1's p orbital along the axis of Vzz holds 1.51 electrons, and the two across it 1.72 each on average; O2's p orbital along the axis of Vzz holds 1.51 electrons, and the two across it 1.72 each on average. These counts move charge from anions to cations, so they compare only between sites with like neighbours, and to about 0.03 electron. They can explain a change of tens of percent in a gradient, but no smaller one.", "At Ca and Ru, a coarser mesh of k-points may change the gradient by up to a quarter, or by 0.04 × 10²¹ V/m² where it is small.", "The remaining notes are on the crystal's structure and ground state.", "The ground state leaves out spin–orbit coupling, which is strong on Ru, and can change or remove the moments, and with them the order and any gap."]}, "run_times": {"this_property": ["r²SCAN single point with electric field gradients, 2 runs (20 atoms, spin-polarised): 30 s (392 k-points) and 53 s (840 k-points) on 16 vCPUs (AMD EPYC).", "r²SCAN single point (20 atoms, 448 k-points, spin-polarised): 25 s on 16 vCPUs (AMD EPYC).", "Together these used 29 vCPU-minutes."]}}